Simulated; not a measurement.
{"formula": "IrPt2Cu", "space_group": "Cmmm", "property": "plasma frequency and Fermi velocity", "method": {"name": "r²SCAN", "program": "The DFT code and BoltzTraP2 26.3.1", "known_error": "In our tests on 28 metals, its plasma frequencies missed the measured ones by 13% in the median and were mostly too high, most of all in the magnets Fe and FeSn, at 1.7 and 2.6 times the measured."}, "notes": ["BoltzTraP2 interpolated the bands from 1458 irreducible k-points. The sums over the Fermi surface are at 300 K, without spin–orbit coupling. The plasma frequency is Drude's, unscreened. All electrons are taken to have one mean free path λ, which isn't calculated. Correlations that make electrons heavier are left out."], "structure": {"cell": {"a": 5.413, "b": 7.715, "c": 2.713}, "sites": [["Ir", "2a", 0, 0, 0], ["Pt", "4f", 0.25, 0.25, 0.5], ["Cu", "2b", 0.5, 0, 0]], "relaxed_in": "r²SCAN", "starting_structure": "a calculated one from the Alexandria database"}, "values": {"plasma_frequency_eV": 7.41, "rms_fermi_velocity_1e5_m_per_s": 6.58, "resistivity_times_mean_free_path_1e-16_ohm_m2": 6.24, "lowest_plasma_frequency_eV": 6.83, "highest_plasma_frequency_eV": 8.25, "resistivity_times_mean_free_path_along_best_axis_1e-16_ohm_m2": 5.29, "resistivity_times_mean_free_path_along_worst_axis_1e-16_ohm_m2": 7.39}, "ground_state": {"method": "r²SCAN", "program": "dft", "energy_above_hull_meV_per_atom": 40, "magnetic_order": "none"}, "notes_on_the_results": {"notes": ["The plasma frequency is 8.25 eV along c, 7.07 along a and 6.83 along b, with a root mean square of 7.41. On their own k-mesh, these sums have 0.69 states per eV and atom at the Fermi level.", "The resistivity times λ is 5.29 × 10⁻¹⁶ Ω m² along c, 6.39 along a and 7.39 along b, with a harmonic mean of 6.24."]}, "run_times": {"this_property": ["r²SCAN single point with band energies, 4 runs (4 atoms, 768 k-points): from 13 s (bands at 320 k-points) to 24 s (bands at 553 k-points) on 4 vCPUs (AMD EPYC), summing to 67 s.", "r²SCAN single point with band energies (4 atoms, 768 k-points, bands at 1,458 k-points): 9 s on 16 vCPUs (AMD EPYC).", "BoltzTraP2, band interpolation and Boltzmann transport, 3 runs (4 atoms, 9 bands): from 23 s (230 irreducible k-points) to 26 s (1,458 irreducible k-points) on 4 vCPUs (AMD EPYC), summing to 73 s.", "Together these used 12 vCPU-minutes."]}}